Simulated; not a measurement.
{"formula": "La3PdIn12", "space_group": "P4/mmm", "property": "electric field gradients and quadrupole couplings", "method": {"name": "r²SCAN", "program": "our DFT code", "known_error": "In our tests on 74 crystals, 83 quadrupole couplings of various elements lay typically 10% from the measured ones, and within 25% four times in five, though small ones can be far off."}, "notes": ["The gradients are for atoms at rest. Vzz is the tensor's principal value of largest size. A coupling is the size of eQVzz/h, for the isotope's tabulated quadrupole moment Q (Stone, IAEA, INDC(NDS)-0833, 2021). A site's number counts its element's sites in the structure's order.", "Spin–orbit coupling is left out, which can move the gradients at and beside In. In our tests it moved some heavy elements' by next to nothing, and Bi's in Bi₂Se₃ by over half.", "The gradient at Pd is what is left of large parts that cancel. In our repeats of gradients over 0.3 × 10²¹ V/m² that passed our other checks, our DFT code's and VASP's sizes differed by over a quarter at 3 of 36 sites of Pd and 12 of 55 of Pt."], "caution": "Some of these results are doubtful; see the notes after them.", "values": {"sites": {"La1": {"Vzz_1e21_V_per_m2": 0.98, "asymmetry": 0.0, "isotope": "139La", "quadrupole_coupling_size_MHz": 4.9, "highest_NQR_line_MHz": 1.05}, "La2": {"Vzz_1e21_V_per_m2": 3.03, "asymmetry": 0.0, "isotope": "139La", "quadrupole_coupling_size_MHz": 15.1, "highest_NQR_line_MHz": 3.24}, "Pd": {"Vzz_1e21_V_per_m2": -0.95, "asymmetry": 0.0, "isotope": "105Pd", "quadrupole_coupling_size_MHz": 15.2, "highest_NQR_line_MHz": 4.56}, "In1": {"Vzz_1e21_V_per_m2": 12.1, "asymmetry": 0.0, "Vzz_axis": "along c", "isotope": "115In", "quadrupole_coupling_size_MHz": 226, "highest_NQR_line_MHz": 37.7}, "In2": {"Vzz_1e21_V_per_m2": -7.68, "asymmetry": 0.0, "Vzz_axis": "along c", "isotope": "115In", "quadrupole_coupling_size_MHz": 143, "highest_NQR_line_MHz": 23.9}, "In3": {"Vzz_1e21_V_per_m2": 11.6, "asymmetry": 0.0, "Vzz_axis": "along c", "isotope": "115In", "quadrupole_coupling_size_MHz": 217, "highest_NQR_line_MHz": 36.1}, "In4": {"Vzz_1e21_V_per_m2": 10.9, "asymmetry": 0.33, "Vzz_axis": "at right angles to c", "isotope": "115In", "quadrupole_coupling_size_MHz": 203, "highest_NQR_line_MHz": 33.5}, "In5": {"Vzz_1e21_V_per_m2": 5.12, "asymmetry": 0.25, "Vzz_axis": "at right angles to c", "isotope": "115In", "quadrupole_coupling_size_MHz": 95.5, "highest_NQR_line_MHz": 15.8}}}, "structure": {"cell": {"a": 4.717, "c": 18.39}, "sites": [["La", "1a", 0, 0, 0], ["La", "2g", 0, 0, 0.265], ["Pd", "1b", 0, 0, 0.5], ["In", "1c", 0.5, 0.5, 0], ["In", "1d", 0.5, 0.5, 0.5], ["In", "2h", 0.5, 0.5, 0.2545], ["In", "4i", 0, 0.5, 0.1314], ["In", "4i", 0, 0.5, 0.3971]], "relaxed_in": "r²SCAN", "starting_structure": "a calculated one from the Alexandria database"}, "ground_state": {"method": "r²SCAN", "program": "our DFT code", "energy_above_hull_meV_per_atom": 73, "magnetic_order": "none"}, "notes_on_the_results": {"notes": ["By Löwdin's projections, In1's p orbital along the axis of Vzz holds 0.52 electrons, and the two across it 0.68 each on average; In3's p orbital along the axis of Vzz holds 0.53 electrons, and the two across it 0.67 each on average; In4's p orbital along the axis of Vzz holds 0.55 electrons, and the two across it 0.69 each on average. These counts move charge from anions to cations, so they compare only between sites with like neighbours, and to about 0.03 electron. In our tests an imbalance of under 0.2 electron followed the gradient poorly.", "At La1, La2 and Pd, a coarser mesh of k-points may change the gradient by up to a quarter, or by 0.04 × 10²¹ V/m² where it is small."]}, "run_times": {"this_property": ["Our DFT code, r²SCAN single point with electric field gradients, 2 runs (16 atoms): 20 s (256 k-points) and 22 s (484 k-points) on 16 vCPUs (Intel Xeon).", "Our DFT code, r²SCAN single point (16 atoms, 256 k-points): 18 s on 16 vCPUs (Intel Xeon).", "Together these used 16 vCPU-minutes."]}}